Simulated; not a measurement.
{"formula": "Sc5Zr4Zn", "space_group": "P4/mmm", "property": "magnetic moments under pressure", "method": {"name": "r²SCAN, from cells of slightly less and more volume with the shape and atoms relaxed, at 0 K", "program": "dft", "known_error": "In our tests of r²SCAN on three strongly magnetic metals, the net moment's fall with pressure was within 12% of the measured one in two of them, but three times too small in YFe₂, and in 29 crystals whose d ln m/d ln V was 1 or more, another meta-GGA found no magnetic order in half, and typically differed by a factor of two in the rest."}, "caution": "The crystal's structure or ground state is in some doubt; see the notes after the results.", "structure": {"cell": {"a": 3.225, "c": 21.858}, "sites": [["Sc", "1a", 0, 0, 0], ["Sc", "2g", 0, 0, 0.2089], ["Sc", "2g", 0, 0, 0.4179], ["Zr", "2h", 0.5, 0.5, 0.1049], ["Zr", "2h", 0.5, 0.5, 0.3151], ["Zn", "1d", 0.5, 0.5, 0.5]], "relaxed_in": "r²SCAN", "starting_structure": "a calculated one from the Alexandria database"}, "values": {"log_moment_slope_with_log_volume": 4.83, "hydrostatic_bulk_modulus_GPa": 72.0}, "ground_state": {"method": "r²SCAN", "program": "dft", "energy_above_hull_meV_per_atom": 56, "magnetic_order": "ferrimagnetic", "kind_of_order_is_decided_in_this_method": false}, "notes_on_the_results": {"notes": ["With 2% less and more volume (steps of 0.02 in ln V), and the shape and atoms relaxed, in the same magnetic order, the pressure changes by +1.48 and −1.40 GPa, which is a bulk modulus of 72.0 GPa. Each 1% of volume changes a by 0.34% and c by 0.31%.", "The integral of the spin density's size, which is 0.22 μB per atom, changes by −10.85% when squeezed and by +8.46% when stretched, so d ln m/d ln V is 4.83. The net moment changes by +0.024 and −0.026 μB per formula unit.", "The remaining notes are on the crystal's structure and ground state.", "DFT often gives a metal weak moments that the real one lacks, so this one's may not be real."]}, "run_times": {"this_property": ["r²SCAN relaxation in a fixed cell, 5 runs (10 atoms, 484 k-points, spin-polarised): from 31 s to 1.7 min (both of those: 3 steps) on 16 vCPUs, summing to 5.1 min."]}}